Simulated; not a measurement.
{"formula": "Ni4TiGeO8", "space_group": "F-43m", "property": "surface energy and band edges", "of": {"face": "(3 1 1)", "terminations": ["Ni, with 4 O at 0.63 Å and Ge at 0.94 Å beneath it as cut", "4 O, with Ti at 0.31 Å beneath it as cut"]}, "method": {"name": "r²SCAN+U (U = 2.4 eV on Ni and 1.4 eV on Ti) on a slab", "program": "dft"}, "notes": ["The cut breaks 15.8 Ni–O (2.05 to 2.08 Å), 1.8 Ge–O (1.79 Å) and 1.8 Ti–O (1.83 Å) bonds per nm², for the two new faces together.", "The slab's two sides differ, so its energy and stress are their means, and any pair of numbers is in the order of the terminations.", "With a U, the d or f electrons at a face may have several states, and no other was sought.", "The slab is bare and stoichiometric. A learned potential (PET-OMat) chose its cut.", "The remaining notes are on the crystal's structure and ground state.", "In our tests on oxides of divalent Mn or Ni, the gap in r²SCAN with a U was mostly too narrow, by up to 1.8 eV.", "r²SCAN+U can choose the wrong magnetic order, or give one to a crystal that really has none."], "caution": "Some of these results are doubtful; see the notes after them.", "values": {"mean_surface_energy_J_per_m2": null, "ionisation_energy_eV": null, "electron_affinity_eV": null}, "structure": {"cell": {"a": 8.298}, "sites": [["Ni", "16e", 0.6256, 0.6256, 0.6256], ["Ti", "4a", 0, 0, 0], ["Ge", "4c", 0.25, 0.25, 0.25], ["O", "16e", 0.3744, 0.3744, 0.3744], ["O", "16e", 0.8723, 0.8723, 0.8723]], "relaxed_in": "r²SCAN+U (U = 2.4 eV on Ni and 1.4 eV on Ti)", "starting_structure": "a calculated one from the Materials Project", "slab": {"atoms": 196, "thickness_A": 17.5, "surface_cell": {"a": 10.16, "b": 11.73, "gamma": 106.8}}}, "ground_state": {"method": "r²SCAN+U", "program": "dft", "energy_above_hull_meV_per_atom": 2, "magnetic_order": "antiferromagnetic"}, "notes_on_the_results": {"notes": ["As cut, the slab has an electric field inside, from a polar cut or from charge that passes between its sides, and it wasn't relaxed. Another termination of this face needn't have one. Such a field tilts a slab's levels, and makes its energy depend on its thickness. So its figures are unreliable, and none is given as a value."], "on_the_method": {"known_error": "None applies, since it gives no value."}}, "run_times": {"this_property": ["The learned potential PET-OMat, first guess at the structure, which DFT may not use (28 atoms): 9 s on 4 vCPUs (AMD EPYC).", "The learned potential PET-OMat, screening and relaxations of candidate slabs, 5 runs: from 10 s (at most 96 atoms) to 7.5 min (at most 191 atoms, 4 faces) on 16 vCPUs, summing to 17 min.", "r²SCAN+U single point, 21 runs (spin-polarised): from 30 s (56 atoms, 9 k-points, cell with vacuum) to 9.8 min (196 atoms, 4 k-points, cell with vacuum) on 16 vCPUs (AMD EPYC), summing to 81 min.", "r²SCAN+U single point (28 atoms, 48 k-points, spin-polarised): 95 s on 4 vCPUs (AMD EPYC).", "r²SCAN+U single point, 3 runs (spin-polarised, cell with vacuum): from 18 min (140 atoms, 60 k-points) to 34 min (196 atoms, 30 k-points) on 32 vCPUs (AMD EPYC), summing to 72 min.", "r²SCAN+U single point, 3 runs (28 atoms, spin-polarised): from 29 s (48 k-points) to 2.2 min (40 k-points) on 4 vCPUs, summing to 4.0 min.", "r²SCAN+U single point, 2 runs (56 atoms, spin-polarised, cell with vacuum): 38 s (25 k-points) and 99 s (16 k-points) on 16 vCPUs (AMD EPYC).", "r²SCAN+U relaxation in a fixed cell, 2 runs (56 atoms, 9 k-points, spin-polarised, cell with vacuum): 61 s (5 steps) and 94 s (6 steps) on 16 vCPUs (AMD EPYC).", "r²SCAN+U relaxation in a fixed cell, 6 runs (spin-polarised, cell with vacuum): from 2.0 min (84 atoms, 9 k-points, 5 steps) to 14 min (196 atoms, 4 k-points, 7 steps) on 16 vCPUs (AMD EPYC), summing to 40 min.", "r²SCAN+U single point with band energies, 4 runs (spin-polarised, cell with vacuum): from 3.6 min (84 atoms, 25 k-points, bands at 28 k-points) to 13 min (196 atoms, 4 k-points, bands at 14 k-points) on 16 vCPUs (AMD EPYC), summing to 34 min.", "r²SCAN+U single point with band energies (28 atoms, 32 k-points, bands at 1 k-point, spin-polarised): 25 s on 4 vCPUs (AMD EPYC).", "HSE06 single point with band energies (28 atoms, 32 k-points, bands at 2 k-points, spin-polarised): 1.8 min on 16 vCPUs (AMD EPYC).", "HSE06 single point, 4 runs (spin-polarised, cell with vacuum): from 3.9 min (56 atoms, 9 k-points) to 21 min (140 atoms, 4 k-points) on 16 vCPUs (AMD EPYC), summing to 40 min.", "Together these used 97 vCPU-hours.", "These runs were for 6 cuts of its faces together."]}}